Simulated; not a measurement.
{"formula": "BaBS3", "space_group": "P1", "property": "surface energy and band edges", "of": {"face": "(1 1 2)", "terminations": ["0.5 S (out of 3 S), with S at 1.47 Å beneath it as cut", "2.5 S (out of 3 S), with B at 0.19 Å beneath it as cut"]}, "method": {"name": "r²SCAN+rVV10 on a slab", "program": "dft"}, "notes": ["The cut shares one plane's atoms unevenly between the two sides, and a face that ends in a whole plane can have very different values.", "The cut breaks 11.3 Ba–S (3.05 to 3.64 Å) and 0.7 S–S (2.08 Å) bonds per nm², for the two new faces together.", "The slab's two sides differ, so its energy and stress are their means, and any pair of numbers is in the order of the terminations.", "The slab is bare and stoichiometric. A learned potential (PET-OMat) chose its cut.", "The remaining notes are on the crystal's structure and ground state.", "The gap in r²SCAN+rVV10 is typically 20 to 30% too narrow, by our tests."], "caution": "Some of these results are doubtful; see the notes after them.", "structure": {"cell": {"a": 4.38, "b": 6.617, "c": 9.372, "alpha": 70.56, "beta": 78.41, "gamma": 89.7}, "sites": [["Ba", "1a", 0, 0, 0], ["Ba", "1a", 0.2081, 0.6814, 0.5655], ["B", "1a", 0.2783, 0.3272, 0.232], ["B", "1a", 0.5497, 0.592, 0.8777], ["S", "1a", 0.3848, 0.5874, 0.0752], ["S", "1a", 0.42, 0.0743, 0.2376], ["S", "1a", 0.5927, 0.3672, 0.8095], ["S", "1a", 0.638, 0.8687, 0.751], ["S", "1a", 0.8134, 0.6377, 0.3421], ["S", "1a", 0.9913, 0.3358, 0.3994]], "relaxed_in": "r²SCAN+rVV10", "starting_structure": "a calculated one from the Alexandria database", "slab": {"atoms": 120, "thickness_A": 19.9, "surface_cell": {"a": 9.66, "b": 15.83, "gamma": 80.8}}}, "values": {"mean_surface_energy_J_per_m2": null, "ionisation_energy_eV": null, "electron_affinity_eV": null}, "ground_state": {"method": "r²SCAN+rVV10", "program": "dft", "energy_above_hull_meV_per_atom": 55, "magnetic_order": "none"}, "notes_on_the_results": {"notes": ["As cut, the slab has an electric field inside, from a polar cut or from charge that passes between its sides, and it wasn't relaxed. Another termination of this face needn't have one. Such a field tilts a slab's levels, and makes its energy depend on its thickness. So its figures are unreliable, and none is given as a value."], "on_the_method": {"known_error": "None applies, since it gives no value."}}, "run_times": {"this_property": ["The learned potential PET-OMat, first guess at the structure, which DFT may not use (10 atoms): 10 s on 4 vCPUs (Intel Xeon).", "The learned potential PET-OMat, screening and relaxations of candidate slabs, 6 runs (at most 128 atoms): from 63 s (1 face) to 7.0 min (15 faces) on 16 vCPUs, summing to 14 min.", "r²SCAN+rVV10 single point, 25 runs: from 11 s (20 atoms, 48 k-points) to 11 min (120 atoms, 24 k-points, cell with vacuum) on 16 vCPUs, summing to 52 min.", "r²SCAN+rVV10 single point, 5 runs (10 atoms): from 7 s to 18 s (both of those: 72 k-points) on 4 vCPUs, summing to 67 s.", "r²SCAN+rVV10 single point with band energies (10 atoms, 36 k-points, bands at 1 k-point): 12 s on 4 vCPUs (Intel Xeon).", "HSE06 single point with band energies (10 atoms, 36 k-points, bands at 3 k-points): 27 s on 16 vCPUs (Intel Xeon).", "Together these used 18 vCPU-hours.", "These runs were for 9 cuts of its faces together."]}}